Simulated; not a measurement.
{"formula": "TlInZrBr6", "space_group": "P-31c", "property": "orbital make-up of the electronic states", "method": {"name": "r²SCAN+rVV10, with Löwdin's projections of the states", "program": "our DFT code", "known_error": "In our tests on 61 crystals, our DFT code and VASP agreed within 0.05 eV on a centre and 1 point on a share nine times in ten, but another choice of orbitals often changes a share by 10 to 60% of itself, and typically moves a centre by 0.1 eV, or by 0.3 for an early metal's d and 0.7 for a metal's p."}, "notes": ["Our DFT code projects the states on free atoms' orbitals, made orthogonal by Löwdin's method, and our own script averages over energy, so counts and shares are approximate.", "A shell's centre is the mean energy of the middle 80% of its filled states, over all its element's atoms, and its marks are the means around their 10% and 90% points. Its count includes its share of the bonds, so a formally empty shell has one too.", "Energies are from the valence-band top, and states are counted down to −17 eV. A shell may have gaps between its marks, so its centre is a mean and needn't be a level. Weight in a distant band can pull a mark far out, and the centre too.", "The shares of the highest filled and the lowest empty state are means over any states that are degenerate with them. Those within 0.3 eV can differ, since a flatter band nearby can outweigh that state.", "The rest of the states lies in shells that aren't named, such as most elements' outer s, or in no orbital, as between the atoms. Most metals' empty p shells aren't projected on, so their neighbours' counts and shares take in part of that weight.", "These states are calculated without spin–orbit coupling, which would split Br 4p, In 5p and Tl 6p.", "The remaining notes are on the crystal's structure and ground state.", "The gap of a halide in r²SCAN+rVV10 is typically 25 to 35% too narrow, by our tests."], "structure": {"cell": {"a": 7.789, "c": 12.294}, "sites": [["Tl", "2b", 0, 0, 0], ["In", "2c", "1/3", "2/3", 0.25], ["Zr", "2d", "2/3", "1/3", 0.25], ["Br", "12i", 0.0542, 0.392, 0.6268]], "relaxed_in": "r²SCAN+rVV10", "starting_structure": "a calculated one from the Alexandria database"}, "values": {"filled_shells": {"Tl 6s": {"electrons_per_atom": 2.0, "centre_eV": -4.07, "lower_mark_eV": -5.3, "upper_mark_eV": -1.1}, "Tl 6p": {"electrons_per_atom": 0.8, "centre_eV": null, "lower_mark_eV": null, "upper_mark_eV": -1.8}, "In 5s": {"electrons_per_atom": 1.9, "centre_eV": -2.14, "lower_mark_eV": -4.4, "upper_mark_eV": -0.1}, "In 5p": {"electrons_per_atom": 0.8, "centre_eV": null, "lower_mark_eV": null, "upper_mark_eV": -1.8}, "Zr 4d": {"electrons_per_atom": 2.5, "centre_eV": null, "lower_mark_eV": null, "upper_mark_eV": -1.4}, "Br 4p": {"electrons_per_atom": 5.3, "centre_eV": -2.47, "lower_mark_eV": -3.9, "upper_mark_eV": -1.2}}, "shares_within_0.3_eV_of_the_valence_band_top_percent": {"In 5s": 45, "Br 4p": 44, "Zr 4d": 8, "Tl 6p": 1, "Tl 6s": 1, "the rest": 2}, "shares_within_0.3_eV_of_the_conduction_band_bottom_percent": {"Zr 4d": 77, "Br 4p": 13, "Tl 6p": 4, "In 5p": 3, "the rest": 2}, "shares_of_the_highest_filled_state_percent": {"Br 4p": 47, "In 5s": 37, "Zr 4d": 8, "Tl 6s": 6, "the rest": 2}, "shares_of_the_lowest_empty_state_percent": {"Zr 4d": 76, "Tl 6p": 10, "Br 4p": 9, "In 5p": 2, "the rest": 2}}, "ground_state": {"method": "r²SCAN+rVV10", "program": "our DFT code", "energy_above_hull_meV_per_atom": 61, "magnetic_order": "none"}, "notes_on_the_results": {"notes": ["Part of Tl 6p lies far down, among the s bands, which pull its lower mark down to −14.7 eV, and can pull its centre too, which comes out at −5.10 eV, so neither is given as a value.", "Part of In 5p lies far down, among the s bands, which pull its lower mark down to −14.7 eV, and can pull its centre too, which comes out at −4.80 eV, so neither is given as a value.", "Part of Zr 4d lies far down, among the s bands, which pull its lower mark down to −10.3 eV, and can pull its centre too, which comes out at −3.48 eV, so neither is given as a value."]}, "run_times": {"this_property": ["Our DFT code, r²SCAN+rVV10 single point with density of states (18 atoms, 48 k-points, 405-point k-mesh for the density of states): 57 s on 16 vCPUs (Intel Xeon)."]}}